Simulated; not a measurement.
{"formula": "C18H12N2O4", "space_group": "C2/c", "property": "electric field gradients and quadrupole couplings", "method": {"name": "r²SCAN+rVV10", "program": "dft", "known_error": "In our tests on 74 crystals, 83 quadrupole couplings of various elements lay typically 10% from the measured ones, and within 25% four times in five, though small ones can be far off."}, "notes": ["The gradients are for atoms at rest. Vzz is the tensor's principal value of largest size. A coupling is the size of eQVzz/h, for the isotope's tabulated quadrupole moment Q (Stone, IAEA, INDC(NDS)-0833, 2021). A site's number counts its element's sites in the structure's order.", "Our tests had no ²H, and no ¹⁴N in a molecule. Where water or a CH₃, NH₃ or NH₄ group turns, a measured coupling is an average, and can be far smaller.", "The remaining notes are on the crystal's structure and ground state.", "In a crystal of molecules, the gap in r²SCAN+rVV10 was typically 35 to 45% narrower than by G₀W₀ in our tests."], "caution": "Some of these results are doubtful; see the notes after them.", "structure": {"cell": {"a": 12.769, "b": 9.746, "c": 11.744, "beta": 99.69}, "sites": [["C", "8f", 0.0437, 0.2703, 0.2942], ["C", "8f", 0.0453, 0.4815, 0.7933], ["C", "8f", 0.0884, 0.3174, 0.956], ["C", "8f", 0.0879, 0.394, 0.3376], ["C", "8f", 0.0927, 0.3504, 0.8413], ["C", "8f", 0.1213, 0.19, 0.0021], ["C", "8f", 0.1347, 0.2495, 0.7764], ["C", "8f", 0.1604, 0.0917, 0.9347], ["C", "8f", 0.1675, 0.1218, 0.821], ["H", "8f", 0.0558, 0.3921, 0.0088], ["H", "8f", 0.0776, 0.1745, 0.3304], ["H", "8f", 0.1156, 0.1679, 0.0913], ["H", "8f", 0.1561, 0.3939, 0.4064], ["H", "8f", 0.1869, -0.0069, 0.9705], ["H", "8f", 0.2012, 0.0494, 0.7675], ["O", "8f", 0.1491, 0.1775, 0.5924], ["O", "8f", 0.1636, 0.3948, 0.6293], ["N", "8f", 0.1495, 0.2759, 0.6576]], "relaxed_in": "r²SCAN+rVV10", "starting_structure": "a measured one from the Crystallography Open Database"}, "values": {"sites": {"C1": {"Vzz_1e21_V_per_m2": 2.95, "asymmetry": 0.14}, "C2": {"Vzz_1e21_V_per_m2": 2.01, "asymmetry": 0.74}, "C3": {"Vzz_1e21_V_per_m2": 2.93, "asymmetry": 0.21}, "C4": {"Vzz_1e21_V_per_m2": 2.92, "asymmetry": 0.14}, "C5": {"Vzz_1e21_V_per_m2": 2.54, "asymmetry": 0.4}, "C6": {"Vzz_1e21_V_per_m2": 3.56, "asymmetry": 0.07}, "C7": {"Vzz_1e21_V_per_m2": -2.84, "asymmetry": 0.89}, "C8": {"Vzz_1e21_V_per_m2": 3.26, "asymmetry": 0.11}, "C9": {"Vzz_1e21_V_per_m2": 3.29, "asymmetry": 0.29}, "H1": {"Vzz_1e21_V_per_m2": 2.84, "asymmetry": 0.07, "isotope": "2H", "quadrupole_coupling_size_MHz": 0.196, "highest_NQR_line_MHz": 0.15}, "H2": {"Vzz_1e21_V_per_m2": 2.88, "asymmetry": 0.06, "isotope": "2H", "quadrupole_coupling_size_MHz": 0.199, "highest_NQR_line_MHz": 0.152}, "H3": {"Vzz_1e21_V_per_m2": 2.88, "asymmetry": 0.05, "isotope": "2H", "quadrupole_coupling_size_MHz": 0.199, "highest_NQR_line_MHz": 0.151}, "H4": {"Vzz_1e21_V_per_m2": 2.84, "asymmetry": 0.07, "isotope": "2H", "quadrupole_coupling_size_MHz": 0.196, "highest_NQR_line_MHz": 0.151}, "H5": {"Vzz_1e21_V_per_m2": 2.86, "asymmetry": 0.05, "isotope": "2H", "quadrupole_coupling_size_MHz": 0.198, "highest_NQR_line_MHz": 0.151}, "H6": {"Vzz_1e21_V_per_m2": 2.88, "asymmetry": 0.06, "isotope": "2H", "quadrupole_coupling_size_MHz": 0.199, "highest_NQR_line_MHz": 0.152}, "O1": {"Vzz_1e21_V_per_m2": -22.3, "asymmetry": 0.65, "isotope": "17O", "quadrupole_coupling_size_MHz": 13.8, "highest_NQR_line_MHz": 3.86}, "O2": {"Vzz_1e21_V_per_m2": -22.4, "asymmetry": 0.64, "isotope": "17O", "quadrupole_coupling_size_MHz": 13.9, "highest_NQR_line_MHz": 3.9}, "N": {"Vzz_1e21_V_per_m2": -2.48, "asymmetry": 0.11, "Vzz_axis": "at 62° to its shortest bond (to O)", "isotope": "14N", "quadrupole_coupling_size_MHz": 1.22, "highest_NQR_line_MHz": 0.95}}}, "ground_state": {"method": "r²SCAN+rVV10", "program": "dft", "energy_above_hull_meV_per_atom": 405, "magnetic_order": "none"}, "notes_on_the_results": {"notes": ["Among the atoms of N, Vzz lies along 2 different directions.", "By Löwdin's projections, N's p orbital along the axis of Vzz holds 1.13 electrons, and the two across it 1.06 each on average. These counts move charge from anions to cations, so they compare only between sites with like neighbours, and to about 0.03 electron. In our tests an imbalance of under 0.2 electron followed the gradient poorly.", "Where the asymmetry is near 1, Vzz's sign and axis say little."]}, "run_times": {"this_property": ["r²SCAN+rVV10 single point with electric field gradients (72 atoms, 60 k-points): 35 s on 16 vCPUs (Intel Xeon).", "r²SCAN+rVV10 single point (72 atoms, 60 k-points): 47 s on 16 vCPUs (Intel Xeon).", "Together these used 22 vCPU-minutes."]}}